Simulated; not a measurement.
{"material": "W(110) on Ta₂B(101) (CuAl₂ structure)", "family": "metal films on borides", "design": {"metal": "W(110)", "substrate": "Ta2B(101)"}, "interface": "W(110) on Ta₂B(101) (CuAl₂ structure)", "metal_structure": "bcc", "model": "A clean film on a clean face, at 0 K. It is strained to a common cell with at least six of its atoms to a layer, and never to a smaller one or a multiple of that, even where the two lattices match, so it usually meets the face at many different sites. The work of adhesion is the work to part them, or twice the metal's surface energy if that is less. The contact angle follows from it by the Young–Dupré equation.", "method": "r²SCAN+rVV10 with PAW at 450 eV, in the DFT code. The learned potential PET-MAD searched for the face's reconstruction and the film's placing, and DFT relaxed the lowest that it found, with the ceramic's lower half held and the film's outer layers rigid. There is no dipole correction. Each material's crystal and surface energy, and an insulator's band edges, were calculated once beforehand, and aren't among this design's timed runs.", "check_against_measurements": {"summary": "The work of adhesion was compared with published wetting, mostly read at second hand (Samsonov 1973, Passerone 2006 and 2007, and others). Nearly all is of liquid drops, whose works were divided by 0.78, the median ratio of the liquids' measured tensions to the calculated surface energies. On 18 pairs, changes were 1.21 J/m² off, against 1.36 for predicting none. All 18 were calculated to wet fully, though 13 were measured at over 90°, perhaps on oxidised faces. Each value is then twice the metal's surface energy, whatever the substrate. With one disputed pair, Cu on TiB₂, the method is no better than predicting no change. The height is unchecked. Those pairs are all on TiB₂, ZrB₂ and HfB₂, so the other borides are unchecked, as are films of Sb, Bi and compounds.", "properties": {"work of adhesion": {"bar": "missed, with an error in a change of 1.21 J/m² where at most 0.45 was allowed, and 55% of signs right where 80% were needed", "least_change_taken_as_resolved": "1.3 J/m²"}}}, "work_of_adhesion_J_per_m2": 5.13, "work_to_part_J_per_m2": 5.13, "work_to_part_before_sides_relax_J_per_m2": 6.04, "work_to_part_by_PET_MAD_J_per_m2": 4.58, "given_back_as_sides_relax_J_per_m2": {"film": 0.43, "ceramic": 0.48}, "contact_angle_degrees": 72, "metal_surface_energy_J_per_m2": 3.91, "ceramic_surface_energy_mean_of_both_faces_J_per_m2": 3.65, "first_layer_above_highest_ceramic_atom_angstrom": 1.88, "first_layer_to_nearest_ceramic_atom": {"W–Ta": {"least_angstrom": 2.45, "mean_angstrom": 2.67, "film_atoms": 6, "film_atoms_near_the_least": 5, "near_means_within_angstrom": 0.35}, "W–B": {"least_angstrom": 2.44, "mean_angstrom": 2.83, "film_atoms": 6, "film_atoms_near_the_least": 4, "near_means_within_angstrom": 0.35}}, "in_the_top_angstrom_of_a_cell_of_the_bare_face": "2 Ta and 1 B", "area_angstrom2": 43.6, "film_principal_strains": [0.0548, -0.0259], "angle_as_laid_between_film_shortest_in_plane_bond_and_face_shortest_repeat_degrees": 16.5, "k_mesh": [5, 4, 1], "crystals": ["Ta₂B is indexed in I4/mcm, with a = 5.775 Å, c = 4.853 Å, as DFT relaxed it. It started from the Crystallography Open Database's entry 1511330, which PET-MAD relaxed first."], "structure_relaxed_by_PET_MAD": {"cell_angstrom": [[3.511, 4.586, 0.0], [-5.989, 4.586, 0.0], [0.0, 0.0, 29.51]], "elements": ["Ta", "Ta", "B", "B", "Ta", "Ta", "Ta", "Ta", "B", "B", "Ta", "Ta", "Ta", "Ta", "B", "B", "Ta", "Ta", "Ta", "Ta", "B", "B", "Ta", "Ta", "Ta", "Ta", "B", "B", "Ta", "Ta", "Ta", "Ta", "B", "B", "Ta", "Ta", "W", "W", "W", "W", "W", "W", "W", "W", "W", "W", "W", "W", "W", "W", "W", "W", "W", "W", "W", "W", "W", "W", "W", "W"], "positions_angstrom": [[2.738, 3.954, 5.5], [-2.012, 3.954, 5.5], [0.295, 3.438, 5.976], [-4.455, 3.438, 5.976], [-4.429, 5.758, 6.018], [0.321, 5.758, 6.018], [-2.055, 6.34, 7.234], [-0.816, 1.755, 7.234], [-0.68, 4.171, 7.446], [-5.43, 4.171, 7.446], [1.626, 3.683, 7.908], [-3.124, 3.683, 7.908], [-4.492, 5.802, 9.08], [0.258, 5.802, 9.08], [-2.155, 5.293, 9.565], [-0.916, 0.708, 9.565], [-2.101, 7.669, 9.727], [-0.862, 3.084, 9.727], [1.475, 3.645, 10.995], [-3.254, 3.63, 11.018], [-3.185, 6.037, 11.106], [1.566, 6.048, 11.134], [0.358, 0.964, 11.616], [-0.864, 5.549, 11.646], [-2.229, 7.692, 12.745], [-0.965, 3.095, 12.865], [1.37, 2.532, 13.174], [0.054, 7.213, 13.343], [-3.301, 5.046, 13.426], [1.39, 5.016, 13.475], [0.279, 0.952, 14.784], [-0.978, 5.694, 14.895], [0.218, 3.515, 15.258], [-1.013, 8.025, 14.727], [-3.447, 7.371, 15.183], [-2.09, 2.946, 15.266], [0.143, 1.974, 17.262], [1.878, 4.279, 17.248], [-0.755, 4.761, 17.409], [-3.279, 5.578, 17.228], [-2.575, 2.498, 17.632], [-1.494, 7.973, 17.166], [0.52, 0.306, 19.523], [2.292, 2.602, 19.48], [-0.3, 3.342, 19.59], [-2.925, 4.146, 19.584], [1.457, 5.594, 19.619], [-1.184, 6.403, 19.575], [0.094, 1.821, 21.775], [1.849, 4.114, 21.775], [-0.733, 4.878, 21.775], [-3.314, 5.642, 21.775], [-2.488, 2.585, 21.775], [-1.559, 7.935, 21.775], [0.507, 0.292, 24.01], [2.262, 2.585, 24.01], [-0.32, 3.349, 24.01], [-2.901, 4.114, 24.01], [1.436, 5.642, 24.01], [-1.146, 6.406, 24.01]]}, "structure_relaxed_by_DFT": {"cell_angstrom": [[3.511, 4.586, 0.0], [-5.989, 4.586, 0.0], [0.0, 0.0, 29.51]], "elements": ["Ta", "Ta", "B", "B", "Ta", "Ta", "Ta", "Ta", "B", "B", "Ta", "Ta", "Ta", "Ta", "B", "B", "Ta", "Ta", "Ta", "Ta", "B", "B", "Ta", "Ta", "Ta", "Ta", "B", "B", "Ta", "Ta", "Ta", "Ta", "B", "B", "Ta", "Ta", "W", "W", "W", "W", "W", "W", "W", "W", "W", "W", "W", "W", "W", "W", "W", "W", "W", "W", "W", "W", "W", "W", "W", "W"], "positions_angstrom": [[2.738, 3.954, 5.5], [-2.012, 3.954, 5.5], [0.295, 3.438, 5.976], [-4.455, 3.438, 5.976], [-4.429, 5.758, 6.018], [0.321, 5.758, 6.018], [-2.055, 6.34, 7.234], [-0.816, 1.755, 7.234], [-0.68, 4.171, 7.446], [-5.43, 4.171, 7.446], [1.626, 3.683, 7.908], [-3.124, 3.683, 7.908], [-4.492, 5.802, 9.08], [0.258, 5.802, 9.08], [-2.155, 5.293, 9.565], [-0.916, 0.708, 9.565], [-2.101, 7.669, 9.727], [-0.862, 3.084, 9.727], [1.476, 3.665, 10.975], [-3.257, 3.65, 11.002], [-3.232, 6.069, 11.149], [1.53, 6.08, 11.18], [0.339, 0.955, 11.593], [-0.889, 5.537, 11.62], [-2.195, 7.688, 12.731], [-0.91, 3.09, 12.858], [1.439, 2.489, 13.073], [0.087, 7.169, 13.259], [-3.296, 5.021, 13.416], [1.408, 4.963, 13.472], [0.293, 0.962, 14.733], [-0.971, 5.716, 14.833], [0.202, 3.559, 15.407], [-1.036, 8.034, 14.73], [-3.448, 7.358, 15.145], [-2.07, 2.928, 15.205], [0.098, 1.95, 17.238], [1.835, 4.276, 17.188], [-0.801, 4.775, 17.359], [-3.312, 5.583, 17.196], [-2.613, 2.539, 17.561], [-1.559, 7.975, 17.157], [0.465, 0.301, 19.466], [2.229, 2.6, 19.416], [-0.359, 3.348, 19.526], [-2.971, 4.153, 19.527], [1.396, 5.608, 19.54], [-1.233, 6.4, 19.505], [0.043, 1.828, 21.71], [1.798, 4.121, 21.71], [-0.783, 4.885, 21.71], [-3.365, 5.649, 21.71], [-2.539, 2.592, 21.71], [-1.61, 7.942, 21.71], [0.456, 0.3, 23.945], [2.211, 2.592, 23.945], [-0.37, 3.356, 23.945], [-2.952, 4.121, 23.945], [1.385, 5.649, 23.945], [-1.196, 6.414, 23.945]]}, "run_times": ["search of a film's placings with PET-MAD (60 atoms): 40 s on 16 vCPUs (AMD EPYC).", "r²SCAN+rVV10 relaxation of a slab, 5 runs (24 to 60 atoms): 36 to 393 s each on 16 vCPUs (AMD EPYC, Intel Xeon)."]}